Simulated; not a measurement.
{"defect": "a dangling bond on Si, backed by two Si and one Ge (a centre of the Pb family)", "passivant": "Al in place of the Si", "place": "0.9 Å into the Si₀.₇₅Ge₀.₂₅ from interface 1, strained Si₀.₇₅Ge₀.₂₅(001) under SiO₂", "stack": "SiO₂ on strained Si₀.₇₅Ge₀.₂₅(001)", "series": ["one dangling bond's passivants (at H106, a dangling bond on Si, backed by two Si and one Ge (a centre of the Pb family)) in a stack of SiO₂ on strained Si₀.₇₅Ge₀.₂₅(001), by the passivant", "Al in place of the Si on the dangling bonds in a stack of SiO₂ on strained Si₀.₇₅Ge₀.₂₅(001)", "Al in place of the X (X is the site's own atom), at the dangling bond that H106 leaves in a stack of SiO₂ on Si(001) (model 3), and in stacks of the same bonding, by the channel's share of Ge"], "model": "The clean cell has 208 atoms and is 10.9 × 10.9 Å in the plane. It repeats 18 Å of Si₀.₇₅Ge₀.₂₅ and 12 Å of amorphous SiO₂, with no vacuum. In the plane the Si₀.₇₅Ge₀.₂₅ has r²SCAN's lattice constant of Si (a = 5.444 Å). The alloy is ordered, but its atoms that bond to the film's anions are all Si, and so are those that bear H. Its band edges are those of a 16-atom cell of another order, which in r²SCAN lay within 0.06 eV (about 10% of the gap) of the mean of six random 64-atom ones. The film is one small, fully bonded network of about 2.2 g/cm³, which stands in for the glass. The channel's atoms with one, two and three bonds to O number 2, 5 and 2 at interface 1, and 2, 5 and 0 at interface 2. The cell has the bonds of a model of SiO₂ on Si(001). That is one of 48 networks that were annealed by switching bonds under a model of springs, with six H atoms on chosen sorts of site. The learned potential PET-MAD relaxed the lowest, and r²SCAN chose among eight for a low energy, a clean gap, a small field in the channel and a usual density. The cell was aged until 47 anneals and pushes with PET-MAD proposed nothing that r²SCAN put 0.01 eV lower. r²SCAN then relaxed its atoms and its period. A real interface has many local structures, and this is only one. The disorder of so small a cell leaves a built-in field of about 0.5 V/nm in the film, in HSE06, which shifts its levels with depth. The alloy's order has two planes of pure Si and two of half Ge in turn, which a trend with depth will follow. The three planes beside interface 2 have no Ge.", "method": "Plane-wave PAW DFT in our DFT code, with waves that fade out about a cutoff of 510 eV and end at 561, the one k-point (¼, ¼, ¼) and 0.01 eV of Gaussian smearing. The meta-GGA r²SCAN and the screened hybrid HSE06 each relaxed all the atoms, at a fixed lattice. The learned potential PET-MAD, which knows no charge, relaxed 10 starts of the bare defect and 28 with the passivant, and proposed their forms. Rough neutral single points, and then the relaxed states' orbitals, suggested which charges could be stable with the Fermi level between about -1.6 and 2.5 eV on HSE06's scale below. No charge past ±4 was tried, nor past ±2 in a cell that differs from the clean one only by an O atom or an added H. r²SCAN relaxed the likeliest forms, and any that were built by rule, with the charge +1, 0 or −1 when bare and +2, 0, −1 or −2 with the passivant. HSE06 relaxed the lowest of them, and further starts. Each charge's lowest state was then solved again with a free spin and a search for lower electronic states. A charge counts only if it stays at the defect, and its periodic images are removed by this study's own solution of Komsa and Pasquarello's model for layered dielectrics. The single points are only of the charges that HSE06 holds. So small a cell can't show a shallow level. A layer's band edges are calculated apart, in the same functional on a k-mesh, and lined up by the potential at its inner atoms. They are the bulk material's, and lack a thin layer's confinement, though a monolayer's are those of the lone sheet. A crystal's have r²SCAN's shift from spin–orbit coupling, which nothing else has, and a glass's lie in the tails of its bands. No energy has vibrations or temperature.", "known_errors": "Against 10 measured activation energies of H₂'s reaction with dangling bonds and of the H's loss, with zero-point terms, HSE06 was 0.35 eV off on average (16% of their size). That missed our marks, but beat predicting no change between like cases. The others' mean misses were: HISS 0.36 eV (17%), r²SCAN 0.39 eV (18%). At the Si and Ge of a channel, its barriers counted from H₂ in the gas were on average 0.33 eV too low (21%), and its energies to free an H atom 0.48 eV too high (18%). Some of the measured barriers count from H₂ dissolved in the oxide, which could move that first error by 0.1 eV (6%) either way. Those are all in Si, SiGe, SiC or SiO₂, and no other material's, passivant's or step's energy was checked. r²SCAN's anharmonic X–H stretches were on average 2.6% from 12 measured ones, some of them on free surfaces. That failed our check, as it did no better between like cases than predicting no change. Against 10 measured levels of dangling bonds at Si and SiC under SiO₂, HSE06 was 0.58 eV off on average (28% of the gap). That failed our check, as it did no better between like cases than predicting no change. On Si its +1/0 levels were on average 0.31 eV too low (28%), and its 0/−1 levels 0.13 eV too high (12%). On SiC those of a C adatom over a second-layer C, which may not be the measured centre, were 2.01 eV too high (62%). Against 46 measured levels of main-group defects in bulk crystals, placed in the middle of such stacks' channels, HSE06 gave a value for 43, and was 0.13 eV off on average (7% of the gap). That missed our marks, but beat predicting no change between like cases. Against 24 measured levels of transition metals placed likewise, HSE06 was 0.18 eV off on average (13% of the gap). That passed our check. Against 9 measured levels in insulators, which are less surely assigned, HSE06 gave a value for 7, and was 0.54 eV off on average (8% of the insulator's calculated gap), mostly too low. That missed our marks, but beat predicting no change between like cases. Against 36 measured valence offsets at insulators, HSE06 was 0.73 eV off on average (36% of their size), mostly too low. That missed our marks, but beat predicting no change between like cases. HSE06's isotropic hyperfine couplings were a median of 22% from 9 measured ones. That missed our marks, but beat predicting no change between like cases. A 4×4 k-mesh moved r²SCAN's formation energies of seven defects by up to 0.03 eV (about 1%) in a stack on Si that is 12 Å wide, and a Si vacancy's by 0.18 eV (about 5%) in one of 11 Å. The search for forms had one round unless the method says two, and it can miss a lower one, above all in a glass. After one round, a harder search put some charge over 0.1 eV lower in r²SCAN in 18 of 70 random defects, by 0.55 eV on average (19% of those formation energies) and up to 1.3. After two, a third round did so in 8 of 50 others, by 0.47 eV on average (23% of those formation energies) and up to 1.0. A state with fewer than two unpaired electrons had our DFT code's light search for lower electronic states, and its standard one lowered none of 180 such states. In 139 defects, VASP's r²SCAN levels on the same structures differed by 0.02 eV on average (0.8% of the first layer's HSE06 gap). In 73 cases drawn at random, a wider search from another seed found a passivated form over 0.1 eV lower in r²SCAN for 21, by up to 3.44 eV (74% of its binding energy). In 69 cases, VASP's r²SCAN binding energy on the same structures differed by 0.03 eV on average (0.5%).", "notes": ["At a level outside the gap of Si₀.₇₅Ge₀.₂₅, one of the two charges would in time give its carrier to those bands. It stays at the defect here, since this thin cell's gap is wider or its own atoms hold it."], "conventions": "Edges, levels and orbitals count from each functional's own valence edge of Si₀.₇₅Ge₀.₂₅, where that layer comes nearest to the bare defect. A built-in field makes that edge vary with depth, which moves any energy that changes the charge. A binding energy is what it takes to remove the passivant, and a reaction energy is negative where passivation gives energy off. A solid element has its r²SCAN structure, a dense k-mesh, and no spin unless it's Cr, Mn, Fe, Co or Ni. A hybrid's energy for a metal is a doubtful zero, as the program often warned there of an unstable state, and its search lowered Co and Ni by 0.1 to 0.3 eV an atom. An energy at an edge or at mid-gap has the Fermi level there in Si₀.₇₅Ge₀.₂₅, and each defect in its lowest held charge. Atoms keep their numbers in the clean stack, added ones follow those, and z runs across the layers. Each near atom is at its periodic image nearest the defect, so a bond may cross the cell's edge. An IAO charge is an atom's charge in our DFT code's intrinsic atomic orbitals.", "band_edges_eV": {"HSE06": {"Si₀.₇₅Ge₀.₂₅": {"valence": 0.0, "conduction": 0.91}, "amorphous SiO₂": {"valence": -3.75, "conduction": 3.73}}, "HISS": {"Si₀.₇₅Ge₀.₂₅": {"valence": 0.0, "conduction": 1.17}, "amorphous SiO₂": {"valence": -4.27, "conduction": 4.28}}, "TASK": {"Si₀.₇₅Ge₀.₂₅": {"valence": 0.0, "conduction": 0.84}, "amorphous SiO₂": {"valence": -3.57, "conduction": 4.93}}, "r²SCAN": {"Si₀.₇₅Ge₀.₂₅": {"valence": 0.0, "conduction": 0.57}, "amorphous SiO₂": {"valence": -3.15, "conduction": 3.22}}, "G₀W₀ from HSE06, in the bulk crystal, on HSE06's scale, with no like correction to the defect's levels": {"known_error": "G₀W₀'s edges aren't shown to be better than the hybrids'. It has no vertex terms or vibrations, its gap of Si is 1.41 eV, or 26% over the 1.12 measured at room temperature, and a start from r²SCAN made seven crystals' gaps 6 to 15% narrower.", "Si₀.₇₅Ge₀.₂₅": {"valence": -0.55, "conduction": 0.63}}}, "reaction_energy_at_mid-gap_eV": {"exchanging atoms with fcc Al and Si": {"HSE06": -0.07, "HISS": -0.13, "r²SCAN": 0.03}}, "effect on the gap of Si₀.₇₅Ge₀.₂₅": {"bare, it has a deep level in the gap; with the passivant, it is neutral across the gap": ["HSE06", "HISS", "TASK", "r²SCAN"]}, "lowest_held_charges_as_the_Fermi_level_rises_through_that_gap": {"bare": {"HSE06": ["0", "−1"], "HISS": ["0", "−1"], "TASK": ["0", "−1"], "r²SCAN": ["0", "−1"]}, "passivated": {"HSE06": ["0"], "HISS": ["0"], "TASK": ["0"], "r²SCAN": ["0"]}}, "charge_transition_levels_eV": {"bare": {"+1/0": {"HSE06": -0.21, "HISS": -0.15, "TASK": -0.48, "r²SCAN": -0.28}, "0/−1": {"HSE06": 0.56, "HISS": 0.89, "TASK": 0.33, "r²SCAN": 0.33}}, "passivated": {"0/−1": {"HSE06": 1.19, "HISS": 1.47, "TASK": 0.9, "r²SCAN": 0.85}}}, "agreement_of_the_functionals": {"all_give_the_reaction_with_the_elements_one_sign": false}, "bare_at_mid-gap_in_HSE06": [{"charge": "0", "net_spin_moment_mu_B": 1, "atoms": [{"atom": "Si100", "bonds_angstrom": {"Si105": 2.298, "Si92": 2.308, "Ge93": 2.385}, "bond_angles_degrees": [100.2, 113.1, 114.7], "iao_charge": -0.05, "iao_charge_in_the_clean_stack": 0.06}], "largest_move_of_a_host_atom_angstrom": {"within 5 Å": 0.05, "beyond": 0.02}, "hirshfeld_spins": {"Si100": 0.57}, "hyperfine_couplings_MHz": [{"atom": "Si100", "isotope": "Si-29", "isotropic": -293.4, "principal_values": [-430.7, -225.6, -224.0]}, {"atom": "Si84", "isotope": "Si-29", "isotropic": -26.8, "principal_values": [-37.5, -21.8, -21.2]}, {"atom": "Si105", "isotope": "Si-29", "isotropic": 18.1, "principal_values": [7.5, 22.1, 24.6]}, {"atom": "Ge103", "isotope": "Ge-73", "isotropic": -15.3, "principal_values": [-20.8, -12.8, -12.3]}], "localised_orbitals": [{"eV": 0.99, "spin": "down", "filling": 0.0, "share_on_the_near_atoms": 0.78, "largest_shares": {"Si100": 0.43}}], "included_correction_for_periodic_images_eV": 0.0}], "passivated_in_HSE06": [{"charge": "0", "net_spin_moment_mu_B": 0, "atoms": [{"atom": "Al209", "bonds_angstrom": {"Si105": 2.36, "Si92": 2.362, "Ge93": 2.423}, "bond_angles_degrees": [104.2, 119.0, 122.1], "iao_charge": 0.23}], "new_bonds_angstrom": {"Si92–Al209": 2.36, "Ge93–Al209": 2.42, "Si105–Al209": 2.36}, "largest_move_of_a_host_atom_angstrom": {"within 5 Å": 0.18, "beyond": 0.17}, "included_correction_for_periodic_images_eV": 0.0, "near_atoms_angstrom": {"Al209": [0.0, 0.0, 0.0], "Si105": [1.23, -0.86, 1.82], "Si92": [-1.39, -1.37, -1.34], "Ge93": [1.54, 1.53, -1.08], "O174": [1.91, 0.4, 2.64], "Ge103": [2.8, -2.24, 0.55], "O200": [0.78, -1.94, 2.98], "Si84": [0.17, -2.58, -2.61], "Si99": [-2.31, -2.91, 0.14], "O107": [-2.97, 2.19, -0.54], "Si82": [0.11, 2.87, -2.42], "Si87": [2.8, 0.1, -2.55], "Si83": [-2.7, -0.02, -2.69], "O190": [-3.02, -2.25, 1.45], "O208": [-1.08, -3.85, 0.68], "Si101": [3.24, 2.63, 0.17], "Ge95": [1.67, -3.7, -1.12]}}, {"charge": "−1", "net_spin_moment_mu_B": 1, "atoms": [{"atom": "Al209", "bonds_angstrom": {"Si105": 2.393, "Si92": 2.409, "Ge93": 2.488}, "bond_angles_degrees": [93.7, 104.1, 107.9], "iao_charge": -0.09}], "new_bonds_angstrom": {"Si92–Al209": 2.41, "Ge93–Al209": 2.49, "Si105–Al209": 2.39}, "largest_move_of_a_host_atom_angstrom": {"within 5 Å": 0.13, "beyond": 0.12}, "hirshfeld_spins": {"Al209": 0.52}, "hyperfine_couplings_MHz": [{"atom": "Al209", "isotope": "Al-27", "isotropic": 596.5, "principal_values": [551.9, 553.6, 683.9]}, {"atom": "Si105", "isotope": "Si-29", "isotropic": -35.9, "principal_values": [-47.9, -31.8, -27.9]}, {"atom": "Si84", "isotope": "Si-29", "isotropic": -40.3, "principal_values": [-47.2, -37.3, -36.3]}, {"atom": "Ge103", "isotope": "Ge-73", "isotropic": -31.0, "principal_values": [-34.6, -29.5, -28.9]}], "localised_orbitals": [{"eV": 0.82, "spin": "up", "filling": 1.0, "share_on_the_near_atoms": 0.8, "largest_shares": {"Al209": 0.44, "Si105": 0.07}}], "included_correction_for_periodic_images_eV": 0.04}], "charges_tried_and_not_held_with_the_passivant": {"HSE06": {"−2": "an electron lay in the stack's own empty states, wholly or in part"}, "r²SCAN": {"+2": "a hole lay in the stack's own filled states, wholly or in part", "−2": "an electron lay in the stack's own empty states, wholly or in part"}}, "run_times": ["r²SCAN relaxation in our DFT code, 5 runs (207 to 208 atoms): 37 to 109 s each on 16 vCPUs (AMD EPYC).", "search of the defect's forms with the learned potential PET-MAD, 3 runs (207 atoms): 130 to 229 s each on 16 vCPUs (AMD EPYC, Intel Xeon).", "r²SCAN single point with a search for lower states in our DFT code, 4 runs (207 to 208 atoms): 87 to 319 s each on 16 vCPUs (AMD EPYC).", "r²SCAN rough single points on the proposed forms in our DFT code, 3 runs (207 atoms): 15 to 68 s each on 16 vCPUs (AMD EPYC, AMD EPYC 9755).", "HSE06 relaxation in our DFT code, 4 runs (207 to 208 atoms): 195 to 401 s each on 16 vCPUs (AMD EPYC).", "HSE06 single point with a search for lower states in our DFT code, 3 runs (207 to 208 atoms): 31 to 42 s each on one H100.", "HSE06 single point with a search for lower states in our DFT code, 3 runs (207 atoms): 27 to 33 s each on one H200.", "HISS single point with a search for lower states in our DFT code, 4 runs (207 to 208 atoms): 46 to 58 s each on one H200.", "TASK single point with a search for lower states in our DFT code, 4 runs (207 to 208 atoms): 86 to 239 s each on 16 vCPUs (AMD EPYC).", "r²SCAN relaxation in our DFT code, 6 runs (207 atoms): 11 to 18 s each on one H100.", "r²SCAN single point with a search for lower states in our DFT code, 2 runs (207 atoms): 11 to 13 s each on one H100.", "HSE06 relaxation in our DFT code, 3 runs (207 atoms): 14 to 35 s each on one H100.", "HISS single point with a search for lower states in our DFT code, 2 runs (207 atoms): 53 to 60 s each on one H100.", "TASK single point with a search for lower states in our DFT code, 2 runs (207 atoms): 13 s each on one H100."]}